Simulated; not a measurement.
{"formula": "GaAs", "space_group": "F-43m", "property": "point defect", "of": {"defect": "interstitial W"}, "method": {"name": "HSE06 supercell at one k-point, with the atoms relaxed from where r²SCAN left them after a search in PBEsol, and corrected for its size, with r²SCAN's changes of energy in a larger supercell of 128 atoms", "program": "VASP 6.6.1, with our DFT code for the band gap and the permittivities, and pydefect 0.10.1 for the correction", "known_error": "Twelve levels of V to Ni in five semiconductors, none an oxide or halide, lay 0.2 eV too near the valence band on average and up to 0.75; those tests had no larger supercell, no relaxation in the hybrid and no 4d or 5d guest. This method failed a later check on impurities of many sorts, though it would have passed without the cases in Ge. It missed 11 of 52 measured levels, and we allowed at most a fifth. With each missed one put at a band edge, it was off by 17% of the gap on average, and a guess of mid-gap by 24%. That leaves out 54 more, which it hadn't settled or hadn't been run for. Of the 33 in hosts other than Ge it missed 2, and was off by 9%, against that guess's 24%."}, "notes": ["Where W has a partly filled d or f shell, its levels are less sure, since its starting structures and spins come from semilocal functionals, and a hybrid too can misplace such a shell.", "Each charge's spin was chosen at a k-point that splits degenerate levels, and in PBEsol unless another came close there, so a higher one may be the true one. Only its likeliest places were calculated, so a lower one may have been missed. Only the nearest neighbours are listed, so longer bonds may be left out.", "Spin–orbit coupling is left out, though it is strong in the 5d shell of W, so any level or spin that involves that shell is less sure."], "structure": {"cell": {"a": 5.666}, "sites": [["Ga", "4a", 0, 0, 0], ["As", "4c", 0.25, 0.25, 0.25]], "relaxed_in": "r²SCAN", "starting_structure": "a measured one from the Crystallography Open Database"}, "values": {"host_band_gap_eV": 1.35}, "ground_state": {"method": "r²SCAN", "program": "our DFT code", "energy_above_hull_meV_per_atom": 0, "magnetic_order": "none"}, "notes_on_the_results": {"notes": ["Charges from +6 to −4 were calculated, in a supercell of 54 atoms whose images lie 12.0 Å apart. There, at one mean-value k-point, away from Γ, VASP relaxed 42 defect structures with PBEsol, and then, with r²SCAN, the best at each charge that the defect held. A relaxation stops, often at its first step in the second functional, once it is predicted to gain under 4 meV more in the first or 8 meV in the second, and that gain is counted. One that runs out of steps may have up to 50 meV left. The size correction (after Kumagai and Oba) uses a static permittivity of 13.6.", "VASP then relaxed the perfect cell and eleven of the defect's structures in HSE06, on the same lattice. The perfect cell's atoms hardly moved. The valence-band top is the perfect cell's highest level, moved by r²SCAN's step from its k-point to the true top, and the gap of 1.4 eV is HSE06's by our DFT code.", "With r²SCAN, VASP also relaxed the states that are stable or nearly so in a larger supercell, of 128 atoms whose images lie 16.0 Å apart, and corrected them likewise. That changed their energies by −0.05 eV at +2, −0.03 eV at +1 and −0.08 eV at 0. HSE06 wasn't run in that cell, and its energies at those charges are given the same changes.", "As the Fermi level rises through the gap, the defect's charge goes from +2 to +1, then 0. (+2/+1) lies 0.48 eV above the valence-band top and 0.87 eV below the conduction-band bottom. (+1/0) lies 0.99 eV above the valence-band top and 0.36 eV below the conduction-band bottom. No negative state was found to be stable in the gap.", "Counting from the valence-band top, the study from r²SCAN's energies, in the same gap, has (+2/+1) at 0.36 eV; (+1/0) at 0.85 eV.", "At a charge of +2, with two unpaired electrons and 84% of the atoms' spin on one W, it has 4 Ga at 2.59 to 2.70 Å and 6 As at 2.79 to 2.90 Å. At a charge of +1, with one unpaired electron and 81% of the atoms' spin on one W, it has 4 Ga at 2.53 to 2.70 Å and 6 As at 2.76 to 2.86 Å. At a charge of 0, it has 4 Ga at 2.54 to 2.60 Å and 6 As at 2.83 to 2.87 Å.", "The defect's own relaxation in HSE06 gained 0.01 eV at +6, 0.01 eV at +5, 0.01 eV at +4, 0.03 eV at +3, 0.01 eV at +2, 0.01 eV at +1, 0.01 eV at 0, 0.01 eV at −1, 0.02 eV at −2, 0.02 eV at −3 and 0.03 eV at −4.", "At a charge of +2 the defect can capture an electron from the conduction-band bottom, which frees 0.87 eV. The atoms then move, by 2.0 amu^½ Å in mass-weighted distance, and give 0.13 eV to phonons, so the emission peaks at 0.74 eV. By the forces that set off that motion, the phonons' mean energy is 23 meV, and so the Huang–Rhys factor is 5.5. That makes the band 0.13 eV wide at half its height in the cold, and 0.20 eV at 300 K. The two states' parabolas cross 1.1 eV up, which is the classical barrier to capture without light. Any error in HSE06's gap passes into these energies. Stiff modes rule the phonons' mean energy, so the Huang–Rhys factor is a lower bound. This isn't the light of a transition within W's own d or f shells, which wasn't calculated. In our one test, HSE06 put the emission of C in GaN 0.6 eV too low.", "The functionals r²SCAN, HSE06 and DD-RSH-CAM agree that this defect can turn positive (a donor level), and that it is stable at a charge of +2, +1 and 0. A level counts here however deep it is, and needn't dope the crystal. Of the levels that can be compared, (+1/0) differs most: r²SCAN, HSE06 and DD-RSH-CAM put it 63%, 73% and 66% of the way up their gaps, and differ by 10% of the gap. These results aren't independent: each hybrid starts from r²SCAN's structures and spins and tries no other charge, and r²SCAN takes HSE06's band edges.", "Across a series of dopants between the atoms in this crystal, r²SCAN, HSE06 and DD-RSH-CAM mostly agree on the trend of the levels that all three give as values. Among 16 dopants, 66 pairs of those levels have the same charges and lie at least 5% of the gap apart in some functional, and all three put 65 of these pairs in the same order. That leaves out any level that one of them doesn't settle, on which they may agree less. On whether a dopant can turn positive, negative, both or neither anywhere in the gap, they agree for 18 of the 18 whose stable charges all three give.", "The remaining notes are on the crystal's structure and ground state.", "At its size, the gap in r²SCAN is typically 20 to 40% too narrow, by our tests, and can be under half the real one."]}, "run_times": {"this_property": ["Our DFT code, r²SCAN single point (2 atoms, 6×6×6 k-mesh): 3 s on 4 vCPUs (AMD EPYC).", "Our DFT code, HSE06 single point with band energies (2 atoms, 7×7×7 k-mesh, bands at 1 k-point): 8 s on 16 vCPUs (AMD EPYC).", "Our DFT code, r²SCAN single point with band energies (2 atoms, 7×7×7 k-mesh, bands at 4 k-points): 4 s on 4 vCPUs (AMD EPYC).", "Our DFT code, r²SCAN DFPT Γ-point phonons, permittivity and Born charges with their ground state (2 atoms, 8×8×8 k-mesh, further k-points of its own for the field's response): 16 s on 4 vCPUs (Intel Xeon).", "pydefect, finite-size charge corrections, 65 runs: 1 to 3 s each on 4 vCPUs (AMD EPYC), summing to 2.4 min.", "Its runs, timed or not, include those on the perfect crystal, and the semilocal search for the defect's structures."]}}